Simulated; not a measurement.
{"molecule": "Nb(OH)", "what": "The cross section and rate for the ionisation of hydroxoniobium by electrons, with its polarisability, in the gas", "formula": "HNbO", "ligands": {"OH": "hydroxo"}, "about": "Each species is calculated as one molecule in vacuum, in its lowest form found. Molecules are chosen to fill series, and some have never been made.", "series": ["The ions of M(OH), in the gas", "The ions of NbX, in the gas", "The ions of NbOₙ(OH), in the gas", "The ions of Nb(OH)ₙ, in the gas"], "method": {"structure": "The lowest form found of the neutral, a quintet, from starts that the learned potential OrbMol-v2 proposed. It was relaxed in ωB97X-D3(BJ), in PySCF.", "cross_section": "The binary-encounter-Bethe (BEB) model of Kim and Rudd (Phys. Rev. A 50, 3954), a formula with no fitted constant, on the binding and kinetic energies of Hartree–Fock orbitals from PySCF 2.15.1. Those are in def2-TZVP. The level with the largest share (72%) of the orbital that ωB97X-D3(BJ)'s ion lacks is moved to ωB97M-V's vertical ionisation energy, as is any that lies above that, and the others keep Hartree–Fock's energies, which are often too deep. The rates depend strongly on those levels, so they're rougher than the peak. It's the total over all the ions that a collision gives, but leaves out excitation followed by autoionisation. Orbitals of like energies are listed together. Atoms beyond Ne have that basis uncontracted, and SBKJC core potentials, after Huo and Kim (Chem. Phys. Lett. 319, 576). Ionisation from those cores is left out.", "on_G₀W₀'s_levels": "The same sum, on ωB97X-D3(BJ)'s orbitals in that basis, with their binding energies from PySCF's G₀W₀ (density-fitted, by analytic continuation), and with no level moved. Each estimates a band of the photoelectron spectrum, without spin–orbit coupling, though beyond about 20 eV a real band often breaks up into satellites. Levels that DFT puts deeper than 40 eV only keep DFT's energies, and are marked so. A level's make-up is Löwdin's, in the free atoms' orbitals. Each spin has levels of its own, which only roughly stand for the ion's multiplets.", "dipole_and_polarisability": "ωB97M-V without its VV10 term, in PySCF, with all electrons in x2c-TZVPPall and diffuse functions. The polarisability is the electronic part alone, from the dipole in small static fields."}, "checks_against_measurements": ["On 1 measured peak cross section of a transition metal's compound, BEB on Hartree–Fock's levels is off by 0.30 Å² (2.0%), but that is too few to judge. BEB on G₀W₀'s levels is off by 9.7%.", "The rates, and the cross sections away from the peak, aren't checked.", "On 23 measured first photoelectron bands of transition metals' compounds (mostly closed shells), G₀W₀ is off by a mean of 0.25 eV (2.6%) and at most 0.7 eV, which passes the limit of 5% that was set beforehand. Their deeper levels aren't checked.", "On 16 measured polarisabilities (of hydrides, halides, three metallocenes and OsO4), ωB97M-V is off by a mean of 0.31 Å³ (3.6%), which passes the limit of 6% that was set beforehand, as do its trends. It had no case like this one, so this counts as unchecked."], "vertical_ionisation_energy_eV": {"ωB97M-V": 6.72, "PBE0-D3(BJ)": 6.9, "r²SCAN-D4": 6.96, "B2GP-PLYP-D3(BJ)": 6.76, "CCSD(T)": 6.84}, "Hartree–Fock_orbitals_[binding_eV,kinetic_eV,electrons]": [[6.8, 12.4, 1, "moved to the ionisation energy"], [8.6, 46.4, 1], [8.9, 44.0, 2], [12.8, 53.9, 1], [13.3, 58.5, 2], [13.6, 57.4, 1], [17.4, 53.5, 2], [34.2, 74.3, 2], [41.5, 46.4, 2], [43.6, 45.5, 1], [47.0, 44.7, 3], [72.0, 31.0, 1], [75.7, 30.4, 1], [558.4, 794.4, 2]], "BEB_cross_section_Å²": {"8 eV": 0.379, "10 eV": 1.19, "12 eV": 2.05, "15 eV": 3.21, "20 eV": 4.8, "30 eV": 6.58, "50 eV": 7.67, "70 eV": 7.8, "100 eV": 7.46, "200 eV": 5.88, "500 eV": 3.48, "1000 eV": 2.11}, "its_peak": {"eV": 64, "Å²": 7.82}, "BEB_rate_coefficient_for_Maxwellian_electrons_m³_per_s": {"kT = 2 eV": {"value": 1.3e-15, "with_the_methods'_highest_and_lowest_ionisation_energies": [1.1e-15, 1.3e-15]}, "kT = 3 eV": {"value": 5.7e-15, "with_the_methods'_highest_and_lowest_ionisation_energies": [5.2e-15, 5.7e-15]}, "kT = 5 eV": {"value": 2.3e-14, "with_the_methods'_highest_and_lowest_ionisation_energies": [2.1e-14, 2.3e-14]}, "kT = 10 eV": {"value": 7.8e-14, "with_the_methods'_highest_and_lowest_ionisation_energies": [7.6e-14, 7.8e-14]}}, "on_G₀W₀'s_levels": {"G₀W₀_levels_[binding_eV,kinetic_eV,electrons,make-up]": [[6.9, 17.9, 1, "68% Nb 5s, 23% Nb 4d"], [7.0, 43.0, 1, "80% Nb 4d"], [7.3, 42.9, 2, "97% Nb 4d"], [11.8, 57.7, 3, "88% O 2p"], [12.1, 58.8, 1, "83% O 2p"], [16.1, 55.7, 2, "70% O 2p"], [29.6, 75.2, 2, "73% O 2s"], [37.6, 45.9, 1, "100% Nb 4p"], [38.4, 46.0, 1, "100% Nb 4p"], [39.4, 45.0, 1, "95% Nb 4p"], [41.2, 45.0, 3, "99% Nb 4p", "DFT's"], [64.3, 31.1, 1, "99% Nb 4s", "DFT's"], [66.1, 30.9, 1, "99% Nb 4s", "DFT's"], [522.4, 793.9, 2, "100% O 1s", "DFT's"]], "BEB_cross_section_Å²": {"8 eV": 0.532, "10 eV": 1.69, "12 eV": 2.69, "15 eV": 4.16, "20 eV": 5.99, "30 eV": 7.95, "50 eV": 9.19, "70 eV": 9.29, "100 eV": 8.83, "200 eV": 6.89, "500 eV": 4.03, "1000 eV": 2.44}, "its_peak": {"eV": 62, "Å²": 9.32}, "BEB_rate_coefficient_for_Maxwellian_electrons_m³_per_s": {"kT = 2 eV": 1.7e-15, "kT = 3 eV": 7.5e-15, "kT = 5 eV": 2.9e-14, "kT = 10 eV": 9.7e-14}, "agreement": "Its first level, at 6.91 eV, is 3% above ωB97M-V's vertical ionisation energy. Its peak is 19% above that on Hartree–Fock's levels, and its rate at kT = 3 eV is 32% above theirs."}, "in_ωB97M-V": {"dipole_moment_D": 1.44, "mean_polarisability_Å³": 13.3}, "atoms_in_ωB97X-D3(BJ)_Å": "Nb 0.000 0.000 0.000; O 0.718 -0.342 1.734; H 1.345 -1.031 1.976", "run_times": ["ωB97X-D3(BJ) relaxations of a neutral species, with its vibrations, and its single points in four functionals and with spin–orbit coupling, and its ions at that structure, its Hartree–Fock orbitals and its dipole in small fields, in PySCF (3 atoms): 254 s on 4 vCPUs (AMD EPYC).", "ωB97X-D3(BJ) single points of a neutral and its cation, with the neutral's Hartree–Fock orbitals and G0W0 levels, in PySCF (3 atoms): 14 s on 4 vCPUs (AMD EPYC)."]}